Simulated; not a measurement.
{"formula": "CaCoF6", "space_group": "R-3", "property": "dielectric response", "method": {"name": "r²SCAN+U (U = 2.3 eV on Co) finite displacements for the vibrations and the Born charges, by forces and Berry phases, and HSE06 perturbation theory for the electronic permittivity, at 0 K, in its magnetic order", "program": "dft", "known_error": "In our tests of this method on magnetic insulators in which HSE06 gave a value, most of them with a U, the electronic permittivity was typically 5% from the measured one (12 crystals, whose mean errors reached 10%), and the static one typically 7% (15, many measured at room temperature, whose mean errors reached 21%)."}, "notes": ["Perturbation theory here doesn't take r²SCAN with spin, so the electronic permittivity is HSE06's, on the same structure.", "The indices and the reflectance, at normal incidence, hold well below the gap and above the vibrations, and the polarisability is by Clausius and Mossotti's relation. A single permittivity is a mean over directions, and the single index and the reflectance follow from the mean electronic permittivity. The principal indices are listed lowest first, and the birefringence is their spread.", "Tensors have x along a and y in the plane of a and b, and a Born tensor is that of the atom at its site's listed position, with a row for each direction of the field.", "The listed frequencies are harmonic, at Γ and transverse, with each degenerate set given once. Stability away from Γ wasn't calculated.", "The remaining notes are on the crystal's structure and ground state.", "In our tests on five chlorides and bromides, the gap in r²SCAN with a U was up to 1.5 eV too narrow. We have tested no fluoride, whose gap may be several eV too narrow.", "r²SCAN+U can choose the wrong magnetic order, or give one to a crystal that really has none."], "caution": "The crystal's structure or ground state is in some doubt; see the notes after the results.", "structure": {"cell": {"a": 5.105, "c": 13.934}, "sites": [["Ca", "3a", 0, 0, 0], ["Co", "3b", 0, 0, 0.5], ["F", "18f", -0.0097, 0.2807, 0.5737]], "relaxed_in": "r²SCAN+U (U = 2.3 eV on Co)", "starting_structure": "a calculated one from the Materials Project"}, "values": {"static_permittivity": 5.63, "electronic_permittivity": 2.48, "ionic_permittivity": 3.14, "refractive_index": 1.58, "principal_refractive_indices": [1.572, 1.572, 1.584], "birefringence": 0.012, "reflectance_below_the_gap": 0.05, "electronic_polarisability_Å3_per_formula_unit": 8.28, "static_permittivity_tensor": [[5.35, 0, 0], [0, 5.35, 0], [0, 0, 6.18]], "electronic_permittivity_tensor": [[2.47, 0, 0], [0, 2.47, 0], [0, 0, 2.51]], "born_charges_e": [{"site": "Ca", "mean": 2.72, "tensor": [[2.62, -0.45, 0], [0.45, 2.62, 0], [0, 0, 2.93]]}, {"site": "Co", "mean": 3.06, "tensor": [[3.02, 0.15, 0], [-0.15, 3.02, 0], [0, 0, 3.13]]}, {"site": "F", "mean": -0.96, "tensor": [[-0.58, 0.3, 0.24], [0.2, -1.3, -0.68], [0.15, -0.69, -1.01]]}], "infrared_active_frequencies_cm-1": [180, 186, 243, 307, 339, 373, 611, 623], "permittivity_that_each_adds": [0.94, 0.76, 0.43, 0.17, 0.06, 0.14, 0.23, 0.42], "other_optical_frequencies_cm-1": [117, 173, 303, 315, 492, 610], "highest_polar_longitudinal_frequency_cm-1": 706}, "ground_state": {"method": "r²SCAN+U", "program": "dft", "energy_above_hull_meV_per_atom": 0, "magnetic_order": "ferromagnetic", "kind_of_order_is_decided_in_this_method": false}, "notes_on_the_results": {"notes": ["Of the 3.14 that the ions add to the mean permittivity, 0.94 comes from the vibration at 180 cm⁻¹ (kinetic energy 57% F and 41% Ca), 0.76 from that at 186 cm⁻¹ (58% Ca and 41% F) and 0.43 from that at 243 cm⁻¹ (59% F and 33% Ca). The polar vibrations' mean frequency, weighted by what each adds and taken over inverse squares, is 223 cm⁻¹.", "The lowest optical vibration's kinetic energy is 100% F, and the highest one's 54% F and 46% Co.", "The structure's symmetry forbids piezoelectricity.", "For comparison, the crystal was relaxed again and calculated wholly in PBEsol, with a U of 3.32 eV on Co. Its volume there is 2.7% larger. Its gap on the k-mesh is then 1.43 eV. That gives a mean electronic permittivity of 2.77 and a static one of 6.21, with the lowest vibration at 103 cm⁻¹. That relaxation, and any run in PBEsol with phonons or Berry phases, count in this record's times, but not in its values.", "The remaining notes are on the crystal's structure and ground state.", "The magnetic order is undecided, since the lowest states are too close to rank with confidence.", "The gap depends on the order: in r²SCAN+U and on the same k-points, another state, with opposed spins and no net moment, has a gap that is 0.14 eV wider."]}, "run_times": {"this_property": ["r²SCAN+U finite-difference Γ-point phonons with their ground state (8 atoms, 162 k-points, spin-polarised): 2.0 min on 16 vCPUs (Intel Xeon).", "r²SCAN+U single point with Berry-phase polarisation (8 atoms, 6×6×6 k-mesh, spin-polarised): 20 s on 4 vCPUs (Intel Xeon).", "r²SCAN+U single point with Berry-phase polarisation, 8 runs (8 atoms, 6×6×6 k-mesh, spin-polarised): 8 to 36 s each on 16 vCPUs, summing to 3.0 min.", "HSE06 single point (8 atoms, 50 k-points, spin-polarised): 48 s on 16 vCPUs (Intel Xeon).", "HSE06 DFPT permittivity and Born charges with their ground state (8 atoms, 50 k-points, further k-points of its own for the field's response, spin-polarised): 69 s on 16 vCPUs (AMD EPYC).", "PBEsol+U single point, 5 runs (8 atoms, spin-polarised): from 5 s (4×4×4 k-mesh, light settings) to 15 s (7×7×7 k-mesh) on 4 vCPUs (AMD EPYC), summing to 40 s.", "PBEsol+U search for the lowest filling of the orbitals, 2 runs (8 atoms, 3×3×3 k-mesh, spin-polarised, light settings): 4 to 18 s each on 4 vCPUs (AMD EPYC).", "PBEsol+U relaxation (8 atoms, 98 k-points, spin-polarised, 6 steps): 15 s on 4 vCPUs (AMD EPYC).", "PBEsol+U single point with band energies, 2 runs (8 atoms, 7×7×7 k-mesh, spin-polarised): 14 s (bands at 26 k-points) and 21 s (bands at 92 k-points) on 4 vCPUs (AMD EPYC).", "PBEsol+U DFPT Γ-point phonons, permittivity and Born charges with their ground state (8 atoms, 162 k-points, further k-points of its own for the field's response, spin-polarised): 43 s on 16 vCPUs (Intel Xeon).", "Together these used 2.2 vCPU-hours."]}}